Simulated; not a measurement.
{"formula": "ScCo4Cu", "space_group": "F-43m", "property": "electric field gradients and quadrupole couplings", "method": {"name": "r²SCAN", "program": "dft", "known_error": "In our tests on 74 crystals, none a known magnet or with a U, 83 quadrupole couplings lay typically 10% from the measured ones, but small ones can be far off, and in four salts with nearly degenerate d orbitals Fe's Mössbauer splittings were mostly 1.6 to 3 times too large."}, "notes": ["The gradients are for atoms at rest. Vzz is the tensor's principal value of largest size. A coupling is the size of eQVzz/h, for the isotope's tabulated quadrupole moment Q (Stone, IAEA, INDC(NDS)-0833, 2021).", "The gradients are those of the magnetic state, whose order, uneven filling of the orbitals or slight distortion can give a site a gradient or an asymmetry that the structure's symmetry forbids. Where it makes a site's atoms differ, the largest is given. An NQR line leaves out the hyperfine field of that order, which would split it.", "The remaining notes are on the crystal's structure and ground state.", "r²SCAN puts the magnetic metals Cr, Fe and Co too low in energy beside many of their compounds, so one that has been made can seem unstable, most of all where that element is among its competing phases.", "r²SCAN can give a metal moments that are too large, or that the real one lacks, and can choose the wrong order."], "values": {"sites": {"Sc": {"Vzz_1e21_V_per_m2": 0.0}, "Co": {"Vzz_1e21_V_per_m2": -3.87, "asymmetry": 0.0, "Vzz_axis": "along ⟨111⟩", "isotope": "59Co", "quadrupole_coupling_size_MHz": 39.3, "highest_NQR_line_MHz": 8.43}, "Cu": {"Vzz_1e21_V_per_m2": 0.0}}}, "structure": {"cell": {"a": 6.726}, "sites": [["Sc", "4a", 0, 0, 0], ["Co", "16e", 0.625, 0.625, 0.625], ["Cu", "4c", 0.25, 0.25, 0.25]], "relaxed_in": "r²SCAN", "starting_structure": "a calculated one from the Alexandria database"}, "ground_state": {"method": "r²SCAN", "program": "dft", "energy_above_hull_meV_per_atom": 71, "magnetic_order": "ferromagnetic"}, "notes_on_the_results": {"notes": ["Among the atoms of Co, Vzz lies along 4 different directions.", "By Löwdin's projections, Co's d orbitals hold 7.79 electrons, and dxy + dx²−y² − (dxz + dyz)/2 − dz² is +0.11, with z along the axis of Vzz. These counts move charge from anions to cations, so they compare only between sites with like neighbours, and to about 0.03 electron. A positive imbalance makes Vzz more positive, but uneven p orbitals, which aren't counted, often outweigh it."]}, "run_times": {"this_property": ["r²SCAN single point with electric field gradients, 2 runs (6 atoms, spin-polarised): 2.1 min (14×14×14 k-mesh) and 3.5 min (17×17×17 k-mesh) on 4 vCPUs (Intel Xeon).", "r²SCAN single point (6 atoms, 11×11×11 k-mesh, spin-polarised): 34 s on 4 vCPUs (AMD EPYC).", "Together these used 25 vCPU-minutes."]}}